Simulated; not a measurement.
{"formula": "Sr2Zn4Sn3Bi", "space_group": "P-4m2", "property": "Bader charges", "method": {"name": "r²SCAN, with Bader's analysis of the density", "program": "our DFT code", "known_error": "In our tests on over 100 crystals, our DFT code's and VASP's mean charges of an element differed by 0.01 e in the median, and by about 0.3 e at most, in perchlorates, where our DFT code's match a calculation with all the electrons."}, "notes": ["Sites are numbered by element in the order of the structure's list, and are given only where an element's atoms differ by 0.05 e or more.", "A Bader charge is not an oxidation state: in a salt it's usually smaller, and in an alloy it also counts how the atoms share the space.", "Our own script averages the atoms' charges, and gives any maximum of the density on a bond between two like atoms of a non-metal or metalloid to those atoms.", "Electrons between the atoms, as in an electride, count as an atom's unless the density has a maximum there.", "The values leave out spin–orbit coupling.", "The remaining notes are on the crystal's structure and ground state.", "r²SCAN puts grey tin, the reference for Sn, about 0.1 eV per atom too far below white tin, the metal (against the real difference in Mehl et al., arXiv:2010.07168). So a metal's formation energy can be about 0.1 eV too high for each Sn atom, as our fit to measured intermetallics also finds, with a wide scatter. That changes its energy above the hull only where elemental Sn is a competing phase."], "values": {"mean_charges_e": {"Sr": 1.42, "Zn": -0.1, "Sn": -0.66, "Bi": -0.49}, "charges_of_unlike_sites_e": {"Sn1": -0.45, "Sn2": -0.77}, "mean_basin_volumes_Å3": {"Sr": 21.2, "Zn": 19.9, "Sn": 32.3, "Bi": 33.3}}, "structure": {"cell": {"a": 4.756, "c": 11.163}, "sites": [["Sr", "2g", 0, 0.5, 0.2364], ["Zn", "1a", 0, 0, 0], ["Zn", "1b", 0.5, 0.5, 0], ["Zn", "2g", 0, 0.5, 0.6392], ["Sn", "1c", 0.5, 0.5, 0.5], ["Sn", "2g", 0, 0.5, 0.872], ["Bi", "1d", 0, 0, 0.5]], "relaxed_in": "r²SCAN", "starting_structure": "a calculated one from the Alexandria database"}, "ground_state": {"method": "r²SCAN", "program": "our DFT code", "energy_above_hull_meV_per_atom": 56, "magnetic_order": "none"}, "run_times": {"this_property": ["Our DFT code, r²SCAN single point with Bader charges (10 atoms, 384 k-points): 45 s on 4 vCPUs (AMD EPYC)."]}}